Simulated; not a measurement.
{"material": "Ru(0001) on Ga₂O₃(01−12) (corundum structure)", "family": "metal films on oxides and halides", "design": {"metal": "Ru(0001)", "substrate": "alpha-Ga2O3(01-12)"}, "interface": "Ru(0001) on Ga₂O₃(01−12) (corundum structure)", "metal_structure": "hcp", "model": "A clean film on a clean face, at 0 K. It is strained to a common cell with at least six of its atoms to a layer, and never to a smaller one or a multiple of that, even where the two lattices match, so it usually meets the face at many different sites. The work of adhesion is the work to part them, or twice the metal's surface energy if that is less. The contact angle follows from it by the Young–Dupré equation.", "method": "r²SCAN+rVV10 with PAW at 450 eV, in the DFT code. The learned potential PET-MAD searched for the face's reconstruction and the film's placing, and DFT relaxed the lowest that it found, with the ceramic's lower half held and the film's outer layers rigid. There is no dipole correction. Each material's crystal and surface energy, and an insulator's band edges, were calculated once beforehand, and aren't among this design's timed runs.", "check_against_measurements": {"summary": "The work of adhesion was compared with published wetting, mostly read at second hand (Harding 1970, Ogino 1973, Li 1992, Gladkikh 2015, and others). Nearly all is of liquid drops, whose works were divided by 0.78, the median ratio of the liquids' measured tensions to the calculated surface energies. On 46 pairs, changes were 0.73 J/m² off, against 0.84 for predicting none, but changes of substrate alone were no better than predicting none, and Fe, Co and Ni on silica came out about 1 J/m² too low. So the least change is supported only for a change of metal. A single contact angle, fitted to all pairs, does better, at 0.60. Pairs that reacted in the laboratory were left out, though some are allowed here, such as Ti on MgO. The angle was not scored, and the height and the barrier are unchecked. Three pairs that were found later, on Y₂O₃ and BaTiO₃, were missed by 0.4 to 0.6 J/m², and leave those figures nearly as they are. Only 16 of the listed crystals were compared, so the rest are unchecked, as are films of Sb, Bi and compounds.", "properties": {"work of adhesion": {"bar": "missed, with an error in a change of 0.73 J/m² where at most 0.45 was allowed, and 73% of signs right where 80% were needed", "least_change_taken_as_resolved": "0.8 J/m²"}}, "failed": {"a work of adhesion's change between two substrates": "an error in a change of 0.68 J/m², against a bar of 0.45 and 0.60 for predicting no change"}}, "work_of_adhesion_J_per_m2": 1.95, "work_to_part_J_per_m2": 1.95, "work_to_part_before_sides_relax_J_per_m2": 2.61, "work_to_part_by_PET_MAD_J_per_m2": 1.36, "given_back_as_sides_relax_J_per_m2": {"film": 0.08, "ceramic": 0.57}, "contact_angle_degrees": 113, "metal_surface_energy_J_per_m2": 3.24, "ceramic_surface_energy_mean_of_both_faces_J_per_m2": 1.77, "first_layer_above_highest_ceramic_atom_angstrom": 2.02, "first_layer_to_nearest_ceramic_atom": {"Ru–O": {"least_angstrom": 2.1, "mean_angstrom": 2.65, "film_atoms": 13, "film_atoms_near_the_least": 6, "near_means_within_angstrom": 0.35}, "Ru–Ga": {"least_angstrom": 2.54, "mean_angstrom": 2.83, "film_atoms": 13, "film_atoms_near_the_least": 7, "near_means_within_angstrom": 0.35}}, "in_the_top_angstrom_of_a_cell_of_the_bare_face": "4 O and 2 Ga", "area_angstrom2": 79.3, "film_principal_strains": [0.0232, -0.0531], "angle_as_laid_between_film_shortest_in_plane_bond_and_face_shortest_repeat_degrees": 8.7, "k_mesh": [4, 3, 1], "electron_barrier_with_HSE06_edges_eV": 1.6, "ceramic_HSE06_gap_on_its_mesh_eV": 4.76, "barrier_range_over_the_middle_atoms_eV": 0.21, "barrier_definition": "The bulk's HSE06 conduction edge, lined up on the electrostatic potential at the slab's middle atoms, less the slab's r²SCAN+rVV10 Fermi level. The range is the span of those atoms' line-ups. That span is between single sites of a thin, relaxed slab, and isn't the mean's error. In 173 test designs the innermost atoms alone moved the mean by at most about 0.25 eV.", "bulk_HSE06_and_r2SCAN_edges_seconds_on_16_CPUs": 32, "structure_relaxed_by_PET_MAD": {"cell_angstrom": [[4.974, 5.311, 0.0], [-9.949, 5.311, 0.0], [0.0, 0.0, 28.962]], "elements": ["O", "O", "O", "O", "O", "O", "Ga", "Ga", "Ga", "Ga", "Ga", "Ga", "O", "O", "O", "O", "O", "O", "Ga", "Ga", "Ga", "Ga", "Ga", "Ga", "O", "O", "O", "O", "O", "O", "O", "O", "O", "O", "O", "O", "Ga", "Ga", "Ga", "Ga", "Ga", "Ga", "O", "O", "O", "O", "O", "O", "Ga", "Ga", "Ga", "Ga", "Ga", "Ga", "O", "O", "O", "O", "O", "O", "O", "O", "O", "O", "O", "O", "Ga", "Ga", "Ga", "Ga", "Ga", "Ga", "O", "O", "O", "O", "O", "O", "Ga", "Ga", "Ga", "Ga", "Ga", "Ga", "O", "O", "O", "O", "O", "O", "Ru", "Ru", "Ru", "Ru", "Ru", "Ru", "Ru", "Ru", "Ru", "Ru", "Ru", "Ru", "Ru", "Ru", "Ru", "Ru", "Ru", "Ru", "Ru", "Ru", "Ru", "Ru", "Ru", "Ru", "Ru", "Ru", "Ru", "Ru", "Ru", "Ru", "Ru", "Ru", "Ru", "Ru", "Ru", "Ru", "Ru", "Ru", "Ru", "Ru", "Ru", "Ru", "Ru", "Ru", "Ru", "Ru", "Ru", "Ru", "Ru", "Ru", "Ru", "Ru"], "positions_angstrom": [[-3.229, 9.529, 5.5], [1.745, 4.218, 5.5], [-3.229, 4.218, 5.5], [-4.236, 6.874, 5.5], [0.738, 1.563, 5.5], [0.738, 6.874, 5.5], [-2.653, 5.989, 5.912], [-7.628, 5.989, 5.912], [2.321, 5.989, 5.912], [-4.812, 8.645, 5.912], [0.163, 3.334, 5.912], [-4.812, 3.334, 5.912], [-5.939, 4.802, 6.48], [4.01, 4.802, 6.48], [-0.965, 4.802, 6.48], [-1.526, 7.458, 6.481], [-6.5, 7.458, 6.481], [-1.526, 2.147, 6.481], [-2.451, 8.949, 7.292], [2.523, 3.638, 7.292], [-2.451, 3.638, 7.292], [-5.014, 6.294, 7.292], [-0.039, 0.983, 7.292], [-0.039, 6.294, 7.292], [-3.264, 5.555, 7.727], [-8.238, 5.555, 7.727], [1.711, 5.555, 7.727], [-4.201, 8.21, 7.727], [0.774, 2.899, 7.727], [-4.201, 2.899, 7.727], [-0.768, 6.451, 9.079], [-5.742, 6.451, 9.079], [-0.768, 1.14, 9.079], [-6.696, 3.795, 9.079], [3.253, 3.795, 9.079], [-1.721, 3.795, 9.079], [-4.972, 8.342, 9.455], [0.002, 3.031, 9.455], [-4.972, 3.031, 9.455], [-2.491, 5.686, 9.455], [-7.466, 5.686, 9.455], [2.483, 5.686, 9.455], [-3.464, 7.152, 10.206], [1.51, 1.841, 10.206], [1.51, 7.152, 10.206], [-3.998, 9.807, 10.206], [0.977, 4.496, 10.206], [-3.998, 4.496, 10.206], [-4.982, 5.956, 10.937], [0.006, 0.662, 10.961], [-0.004, 5.966, 10.944], [-2.493, 8.615, 10.949], [2.486, 3.314, 10.956], [-2.481, 3.305, 10.945], [-0.766, 7.859, 11.318], [-5.745, 7.845, 11.322], [-0.745, 2.541, 11.325], [-6.71, 5.186, 11.319], [3.257, 5.203, 11.329], [-1.726, 5.196, 11.313], [-3.244, 8.745, 12.751], [1.753, 3.476, 12.747], [-3.222, 3.449, 12.727], [-4.253, 6.081, 12.718], [-9.194, 6.112, 12.788], [0.736, 6.126, 12.723], [-2.511, 5.344, 13.054], [-7.479, 5.325, 13.062], [2.471, 5.4, 13.057], [-4.971, 7.964, 13.066], [0.027, 2.726, 13.078], [-4.961, 2.704, 13.054], [-5.996, 4.128, 13.883], [-5.933, 9.433, 13.875], [-0.969, 4.166, 13.866], [-1.521, 6.792, 13.856], [-6.522, 6.764, 13.89], [-1.461, 1.524, 13.854], [-2.511, 8.251, 14.638], [2.535, 3.047, 14.622], [-2.47, 3.003, 14.64], [-5.015, 5.6, 14.625], [-0.015, 0.342, 14.635], [-0.005, 5.671, 14.633], [-8.295, 4.742, 15.016], [1.794, 4.986, 14.918], [-3.276, 4.815, 14.909], [-4.238, 7.382, 14.926], [0.828, 2.296, 15.012], [0.749, 7.534, 14.902], [3.277, 8.057, 17.118], [2.116, 5.549, 16.987], [5.877, 8.408, 17.046], [1.787, 10.134, 17.004], [0.597, 7.65, 16.987], [4.4, 10.512, 17.12], [-0.909, 9.722, 17.061], [-2.032, 7.278, 17.093], [-2.422, 11.766, 17.051], [-3.563, 9.398, 17.068], [0.287, 12.261, 16.975], [-5.21, 11.334, 17.166], [-6.281, 8.896, 17.083], [3.161, 9.601, 19.185], [2.026, 7.134, 19.118], [5.882, 10.005, 19.14], [1.646, 11.638, 19.122], [0.526, 9.192, 19.106], [-0.606, 6.758, 19.164], [-0.992, 11.257, 19.113], [-2.171, 8.781, 19.161], [-2.548, 13.281, 19.122], [-3.681, 10.836, 19.18], [-4.826, 8.387, 19.154], [4.746, 7.591, 19.232], [-6.398, 10.421, 19.17], [3.302, 8.091, 21.334], [2.154, 5.639, 21.334], [5.981, 8.499, 21.334], [1.772, 10.133, 21.334], [0.624, 7.682, 21.334], [4.45, 10.542, 21.334], [-0.907, 9.725, 21.334], [-2.055, 7.274, 21.334], [-2.438, 11.767, 21.334], [-3.585, 9.316, 21.334], [0.241, 12.176, 21.334], [-5.116, 11.359, 21.334], [-6.264, 8.908, 21.334], [3.175, 9.588, 23.462], [2.027, 7.137, 23.462], [5.853, 9.997, 23.462], [1.644, 11.631, 23.462], [0.496, 9.18, 23.462], [-0.652, 6.729, 23.462], [-1.034, 11.223, 23.462], [-2.182, 8.771, 23.462], [-2.565, 13.265, 23.462], [-3.713, 10.814, 23.462], [-4.861, 8.363, 23.462], [4.705, 7.546, 23.462], [-6.392, 10.406, 23.462]]}, "structure_relaxed_by_DFT": {"cell_angstrom": [[4.974, 5.311, 0.0], [-9.949, 5.311, 0.0], [0.0, 0.0, 28.962]], "elements": ["O", "O", "O", "O", "O", "O", "Ga", "Ga", "Ga", "Ga", "Ga", "Ga", "O", "O", "O", "O", "O", "O", "Ga", "Ga", "Ga", "Ga", "Ga", "Ga", "O", "O", "O", "O", "O", "O", "O", "O", "O", "O", "O", "O", "Ga", "Ga", "Ga", "Ga", "Ga", "Ga", "O", "O", "O", "O", "O", "O", "Ga", "Ga", "Ga", "Ga", "Ga", "Ga", "O", "O", "O", "O", "O", "O", "O", "O", "O", "O", "O", "O", "Ga", "Ga", "Ga", "Ga", "Ga", "Ga", "O", "O", "O", "O", "O", "O", "Ga", "Ga", "Ga", "Ga", "Ga", "Ga", "O", "O", "O", "O", "O", "O", "Ru", "Ru", "Ru", "Ru", "Ru", "Ru", "Ru", "Ru", "Ru", "Ru", "Ru", "Ru", "Ru", "Ru", "Ru", "Ru", "Ru", "Ru", "Ru", "Ru", "Ru", "Ru", "Ru", "Ru", "Ru", "Ru", "Ru", "Ru", "Ru", "Ru", "Ru", "Ru", "Ru", "Ru", "Ru", "Ru", "Ru", "Ru", "Ru", "Ru", "Ru", "Ru", "Ru", "Ru", "Ru", "Ru", "Ru", "Ru", "Ru", "Ru", "Ru", "Ru"], "positions_angstrom": [[-3.229, 9.529, 5.5], [1.745, 4.218, 5.5], [-3.229, 4.218, 5.5], [-4.236, 6.874, 5.5], [0.738, 1.563, 5.5], [0.738, 6.874, 5.5], [-2.653, 5.989, 5.912], [-7.628, 5.989, 5.912], [2.321, 5.989, 5.912], [-4.812, 8.645, 5.912], [0.163, 3.334, 5.912], [-4.812, 3.334, 5.912], [-5.939, 4.802, 6.48], [4.01, 4.802, 6.48], [-0.965, 4.802, 6.48], [-1.526, 7.458, 6.481], [-6.5, 7.458, 6.481], [-1.526, 2.147, 6.481], [-2.451, 8.949, 7.292], [2.523, 3.638, 7.292], [-2.451, 3.638, 7.292], [-5.014, 6.294, 7.292], [-0.039, 0.983, 7.292], [-0.039, 6.294, 7.292], [-3.264, 5.555, 7.727], [-8.238, 5.555, 7.727], [1.711, 5.555, 7.727], [-4.201, 8.21, 7.727], [0.774, 2.899, 7.727], [-4.201, 2.899, 7.727], [-0.768, 6.451, 9.079], [-5.742, 6.451, 9.079], [-0.768, 1.14, 9.079], [-6.696, 3.795, 9.079], [3.253, 3.795, 9.079], [-1.721, 3.795, 9.079], [-4.972, 8.342, 9.455], [0.002, 3.031, 9.455], [-4.972, 3.031, 9.455], [-2.491, 5.686, 9.455], [-7.466, 5.686, 9.455], [2.483, 5.686, 9.455], [-3.464, 7.152, 10.206], [1.51, 1.841, 10.206], [1.51, 7.152, 10.206], [-3.998, 9.807, 10.206], [0.977, 4.496, 10.206], [-3.998, 4.496, 10.206], [-4.978, 5.954, 10.944], [0.007, 0.661, 10.971], [-0.004, 5.964, 10.952], [-2.49, 8.615, 10.959], [2.485, 3.314, 10.961], [-2.481, 3.304, 10.955], [-0.763, 7.865, 11.302], [-5.74, 7.849, 11.302], [-0.742, 2.546, 11.302], [-6.709, 5.194, 11.305], [3.255, 5.206, 11.307], [-1.729, 5.202, 11.292], [-3.243, 8.766, 12.74], [1.748, 3.484, 12.725], [-3.229, 3.462, 12.707], [-4.236, 6.1, 12.704], [-9.187, 6.12, 12.764], [0.74, 6.132, 12.704], [-2.494, 5.341, 13.055], [-7.48, 5.343, 13.058], [2.468, 5.405, 13.049], [-4.965, 7.981, 13.052], [0.025, 2.731, 13.072], [-4.951, 2.7, 13.054], [-5.983, 4.15, 13.848], [-5.928, 9.445, 13.83], [-0.976, 4.181, 13.818], [-1.52, 6.812, 13.822], [-6.506, 6.787, 13.855], [-1.46, 1.531, 13.8], [-2.481, 8.283, 14.617], [2.544, 3.061, 14.605], [-2.449, 2.999, 14.646], [-4.998, 5.626, 14.576], [-0.037, 0.349, 14.624], [-0.016, 5.676, 14.634], [-8.261, 4.804, 15.001], [1.79, 4.981, 14.889], [-3.289, 4.825, 14.884], [-4.223, 7.425, 14.906], [0.832, 2.312, 14.97], [0.755, 7.538, 14.871], [3.268, 8.054, 17.081], [2.107, 5.537, 16.963], [5.871, 8.416, 16.996], [1.781, 10.126, 16.98], [0.611, 7.644, 16.967], [4.402, 10.504, 17.095], [-0.924, 9.683, 17.021], [-2.031, 7.261, 17.053], [-2.454, 11.743, 17.012], [-3.592, 9.376, 17.03], [0.287, 12.241, 16.938], [-5.214, 11.329, 17.129], [-6.274, 8.898, 17.035], [3.179, 9.589, 19.155], [2.035, 7.134, 19.101], [5.867, 9.995, 19.118], [1.652, 11.641, 19.102], [0.507, 9.184, 19.077], [-0.631, 6.734, 19.116], [-1.009, 11.232, 19.066], [-2.168, 8.77, 19.11], [-2.544, 13.27, 19.073], [-3.688, 10.826, 19.136], [-4.855, 8.365, 19.114], [4.722, 7.564, 19.18], [-6.377, 10.416, 19.13], [3.292, 8.077, 21.256], [2.144, 5.626, 21.256], [5.971, 8.485, 21.256], [1.762, 10.12, 21.256], [0.614, 7.668, 21.256], [4.44, 10.528, 21.256], [-0.917, 9.711, 21.256], [-2.065, 7.26, 21.256], [-2.448, 11.754, 21.256], [-3.595, 9.302, 21.256], [0.231, 12.162, 21.256], [-5.126, 11.345, 21.256], [-6.274, 8.894, 21.256], [3.165, 9.575, 23.384], [2.017, 7.124, 23.384], [5.843, 9.983, 23.384], [1.634, 11.617, 23.384], [0.486, 9.166, 23.384], [-0.662, 6.715, 23.384], [-1.044, 11.209, 23.384], [-2.192, 8.758, 23.384], [-2.575, 13.252, 23.384], [-3.723, 10.8, 23.384], [-4.871, 8.349, 23.384], [4.695, 7.532, 23.384], [-6.402, 10.392, 23.384]]}, "run_times": ["search of a film's placings with PET-MAD (142 atoms): 134 s on 16 vCPUs (AMD EPYC).", "r²SCAN+rVV10 relaxation of a slab, 5 runs (52 to 142 atoms): 41 to 643 s each on 16 vCPUs (AMD EPYC, Intel Xeon).", "r²SCAN+rVV10 levels of a slab (142 atoms): 169 s on 16 vCPUs (Intel Xeon)."]}